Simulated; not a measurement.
{"formula": "Cu1.5Ag1.5AsS4", "space_group": "Pmn2_1", "property": "random alloy", "of": {"alloy": "(Cu1-xAgx)3AsS4", "x": 0.5}, "method": {"name": "r²SCAN on a special quasirandom cell of 96 atoms, at 0 K and without the entropy of mixing; the gap is HSE06's without spin–orbit coupling, self-consistent on one k-point, plus what a dense mesh adds in the end members, and with degenerate band edges averaged", "program": "The DFT code, and icet 4.0 for the arrangement", "known_error": "In our tests on 80 compounds of Cu or Ag, HSE06 missed the measured gap by 0.35 eV on average, and was usually too narrow; in 15 alloys, mostly of tetrahedral semiconductors, its bowing was 0.2 eV off on average."}, "notes": ["A point with no name holds a band edge of an end member, and in the alloy may lie on a valley's slope.", "The distances are means over each shared site's 4 nearest atoms.", "Cu is spread evenly over 2 kinds of site, though real atoms may prefer one.", "Coordinates of k are in the reciprocal axes of the conventional cell."], "structure": {"cell": {"a": 7.634, "b": 6.656, "c": 6.361}, "sites": [[{"Cu": 0.5, "Ag": 0.5}, "2a", 0, 0.1557, 0], [{"Cu": 0.5, "Ag": 0.5}, "4b", 0.2449, 0.3203, 0.5166], ["As", "2a", 0, 0.8245, 0.5055], ["S", "2a", 0, 0.1351, 0.3797], ["S", "2a", 0, 0.8208, 0.8539], ["S", "4b", 0.2383, 0.663, 0.3907]], "relaxed_in": "r²SCAN", "starting_structure": "one between the relaxed Cu3AsS4 and Ag3AsS4, both begun in the structure of Cu3AsS4, which is a measured one from the Crystallography Open Database"}, "values": {"band_gap_eV": 1.13, "band_gap_with_spin_orbit_eV": null, "gap_type": "direct", "valence_top_at": "Γ", "conduction_bottom_at": "Γ", "gaps_to_the_conduction_edge_at_other_points_eV": {"near k = (0, 0, 0.34)": 1.43, "zone-boundary point k = (0, 0, 0.5)": 1.47}, "bowing_at_this_x_eV": 0.5, "end_members_gaps_in_this_structure_eV": {"Cu3AsS4": 0.94, "Ag3AsS4": 1.57}, "mixing_energy_meV_per_atom": 18.5, "interaction_parameter_eV_per_shared_site": 0.197, "formation_energy_eV_per_atom": -0.199, "density_g_per_cm3": 4.73, "volume_Å3_per_atom": 20.2, "volume_above_vegards_law_percent": -0.3, "mean_nearest_neighbour_distances_Å": {"Cu–S": 2.31, "Ag–S": 2.53}}, "ground_state": {"method": "r²SCAN", "program": "dft", "energy_above_hull_meV_per_atom": 34}, "notes_on_the_results": {"notes": ["The gap with spin–orbit coupling has no value, since an end member's gap in r²SCAN is too narrow for the coupling's change to be told. Taken as it stands, the coupling's change of −0.01 eV would give 1.12 eV.", "Among measured and predicted phases the hull is of Cu9As4S12 (R3), Ag3AsS4 (Pmn2_1), AgS2 (Pa-3) and Ag7AsS6 (P2_13), and lies 16 meV per atom below the end members in this structure, from which the mixing energy is taken.", "The structure is the supercell's average, in Cu3AsS4's symmetry, and the atoms lie up to 0.38 Å from its sites. A learned potential took the relaxation's first steps, and DFT finished it.", "The formation energy is relative to fcc Cu, fcc Ag, black As (not its usual form) and orthorhombic S₈."]}, "run_times": {"this_property": ["The learned potential PET-MAD, first guess at the structure, which DFT may not use, 2 runs (16 atoms): 10 to 11 s each on 4 vCPUs.", "r²SCAN single point, 5 runs (16 atoms): from 17 s (48 k-points, light settings) to 48 s (192 k-points) on 4 vCPUs (AMD EPYC), summing to 2.6 min.", "r²SCAN relaxation (16 atoms, 72 k-points, 5 steps): 14 s on 16 vCPUs (AMD EPYC).", "r²SCAN single point with band energies (16 atoms, 96 k-points, bands at 95 k-points): 19 s on 16 vCPUs (AMD EPYC).", "r²SCAN single point with band energies (16 atoms, 96 k-points, bands at 4 k-points): 24 s on 4 vCPUs (AMD EPYC).", "r²SCAN single point, 7 runs (16 atoms): from 34 s (48 k-points) to 57 s (128 k-points) on 4 vCPUs (Intel Xeon), summing to 5.4 min.", "r²SCAN relaxation, 3 runs: from 8 s (16 atoms, 48 k-points, 7 steps) to 3.5 min (96 atoms, 2×2×2 k-mesh, 5 steps) on 16 vCPUs, summing to 4.2 min.", "r²SCAN single point with band energies, 2 runs: 16 s (96 atoms, 1 k-point, bands at 4 k-points) and 39 s (16 atoms, 72 k-points, bands at 93 k-points) on 16 vCPUs.", "r²SCAN single point with band energies, 3 runs (16 atoms): from 13 s (6 k-points, bands at 5 k-points) to 25 s (72 k-points, bands at 4 k-points) on 4 vCPUs (Intel Xeon), summing to 57 s.", "The learned potential PET-MAD, relaxations of the shaken end members, with the choice of their supercell (96 atoms): 63 s on 4 vCPUs (Intel Xeon).", "HSE06 single point with band energies, 4 runs (16 atoms, bands at 5 k-points): from 47 s (54 k-points) to 60 s (6 k-points) on 16 vCPUs (Intel Xeon), summing to 3.5 min.", "icet and the learned potential PET-MAD, search for a special quasirandom structure, and its relaxation to start DFT from (96 atoms): 99 s on 4 vCPUs (Intel Xeon).", "r²SCAN+SOC single point with band energies (16 atoms, 6 k-points, bands at 5 k-points): 43 s on 4 vCPUs (Intel Xeon).", "r²SCAN+SOC single point with band energies (16 atoms, 6 k-points, bands at 5 k-points): 19 s on 16 vCPUs (Intel Xeon).", "HSE06 single point with unfolded bands (96 atoms, 1 k-point, bands at 4 k-points): 56 min on 32 vCPUs (Intel Xeon).", "Together these used 34 vCPU-hours.", "Its runs, timed or not, include those on its pure end members."]}}